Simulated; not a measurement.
{"material": "amorphous SiO₂/largely crystalline HfO₂ with an oxide layer of 50% B and 50% Sr", "family": "dipole layers between amorphous silica and largely crystalline hafnia", "design": {"dopant": "B", "codopant": "Sr", "share": 50}, "added_cations_1e14_per_cm2": {"B": 3.63, "Sr": 3.63}, "method": "Learned potentials made this structure. NEP89 quenched the two films, and PET-MAD relaxed them, and then, with every mass set to 25 u, melted the middle of the stack at 5000 K, held it at 3200 K for 4.5 ps, cooled it to 1400 K in 9 ps and then to 100 K, and relaxed it. r²SCAN at 500 eV (PAW, Γ point, dipole correction) then relaxed it for up to 12 steps, towards 0.12 eV/Å. Atoms tagged 0 stayed where the potentials put them, and those tagged 2 moved as one body. The undoped stacks' and crystalline oxides' values were calculated beforehand in the DFT code, with the same PAW files. A threshold shift is the vacuum step of a blank, which is the same stack with a layer of HfO₂, less this stack's.", "check_against_measurements": "This method missed its check: for six elements, differences between mean shifts were 0.32 V off, where 0.25 was allowed and predicting no change gives 0.44. That supports a large change's direction, and not its size. The other quantities are unchecked. No measured shift was compared for B. Measured with Sr alone, in other stacks: the most negative of five caps of unknown dose (Kirsch et al., Applied Physics Letters, 2008), whose shifts were 0.25 to 0.6 V in size (Sivasubramani et al., VLSI Symposium 2007).", "limits": "There is no silicon channel, gate metal or fixed charge, and the layer was put at the interface by hand. The potentials have no explicit long-range electrostatics. PET-MAD's energies favour large dipoles more than r²SCAN's do, so it probably exaggerates differences between layers. The slab's free faces can set its gap. The melt's height is fixed by an assumed volume for each oxide, which the added thickness mostly repeats.", "note": "This is one small glass. Its step scatters from glass to glass by 0.6 to 1.2 V, depending on the layer, so only the mean of many is a prediction. A state's shares are as the DFT code divides it among the atoms, and another division would give other shares.", "zero_of_the_shifts": "The blank only adds HfO₂ to HfO₂, which should shift nothing, yet its vacuum step lies 0.26 ± 0.05 V from that of the stack with no layer, for an unknown cause. So the zero of these shifts is unsure by about that much, and those from the blank were mostly more negative than the measured ones.", "threshold_shift_of_all_cells_V": {"mean": -0.779, "standard_error": 0.09, "cells": 127, "mean_from_the_stack_with_no_layer": -0.516}, "r2SCAN": {"vacuum_step_hafnia_less_silica_eV": 1.539, "slab_gap_eV": 2.559, "highest_filled_state_shares": {"Si": 0.0, "O": 0.95, "Hf": 0.05, "Sr": 0.0, "B": 0.0}, "lowest_empty_state_shares": {"Si": 0.32, "O": 0.66, "Hf": 0.0, "Sr": 0.02, "B": 0.0}, "threshold_shift_V": -3.144, "largest_force_left_eV_per_angstrom": 0.093, "dopants": {"B": {"effective_coordination_number": 2.92, "oxygen_bond_angstrom": 1.378, "share_of_its_oxygens_on_Si": 0.45, "share_of_its_oxygens_on_Hf": 0.36}, "Sr": {"effective_coordination_number": 5.24, "oxygen_bond_angstrom": 2.513, "share_of_its_oxygens_on_Si": 0.3, "share_of_its_oxygens_on_Hf": 0.65}}, "Si_O_Si_bridges": 43, "oxygens_on_one_Si": 9, "O_O_bonds": 0}, "structure_from_the_learned_potentials": {"cell_angstrom": [10.5, 10.5, 29.0], "elements": "Si Si O O Si O O Si O Si Si Si O O O O Si Si O O O O Si O O O O O Si O Si O O O O O Si O Si O Si O O O O O O O O O Si O Si Si Si Si O Si O O O O O Si Si O O O O O O Si O Hf O Hf O O O O O O O O O Hf O Hf Hf O O O O O O Hf Hf O Hf Hf O O O O O O Hf Hf O Hf Hf Hf O O Hf O Hf O O Hf O Hf O O Hf Hf O Hf O O O O O O Hf O O O O Hf O Hf O O Sr B Sr O O B O O O O O Sr Sr O B O B O", "tags": "011000010001101000101101010110100101011010111000000101110001111011010101222121111121211212211212111121122221112122212222222212112221112211221111111111111111111111", "positions_angstrom": [[4.136, 7.156, 6.394], [6.129, 0.191, 14.641], [7.67, 2.906, 11.322], [8.192, 3.64, 8.712], [0.783, 10.255, 6.046], [3.46, 0.611, 9.078], [5.888, 6.121, 8.613], [3.966, 6.841, 13.084], [10.328, 5.417, 7.991], [1.398, 2.364, 6.54], [1.23, 7.497, 5.965], [6.921, 8.008, 13.023], [6.793, 9.441, 13.725], [1.045, 3.868, 6.116], [2.777, 3.424, 10.612], [9.166, 0.664, 8.911], [3.33, 0.616, 7.471], [4.938, 7.411, 9.009], [5.398, 7.49, 12.737], [4.761, 0.127, 6.931], [6.189, 3.992, 13.331], [7.812, 7.029, 13.979], [5.347, 4.935, 7.591], [3.114, 0.493, 11.765], [4.253, 4.158, 8.5], [3.097, 2.463, 13.623], [7.31, 9.97, 7.147], [1.476, 6.537, 9.91], [8.948, 6.825, 11.131], [4.71, 5.647, 6.275], [8.625, 3.7, 10.266], [0.608, 2.029, 7.921], [0.932, 1.259, 5.411], [1.022, 0.764, 10.201], [3.703, 7.352, 7.953], [4.165, 5.213, 12.932], [5.804, 9.42, 7.215], [5.263, 1.852, 12.045], [9.459, 6.969, 14.053], [8.168, 1.87, 6.766], [10.452, 1.584, 9.334], [9.794, 10.191, 6.642], [7.038, 1.474, 14.489], [4.553, 0.263, 13.99], [2.611, 7.227, 12.271], [0.265, 6.257, 5.522], [1.03, 7.616, 7.595], [5.348, 8.243, 6.147], [2.071, 10.156, 7.064], [5.714, 8.797, 8.719], [7.937, 3.423, 7.139], [10.044, 2.871, 10.291], [8.584, 0.428, 7.389], [2.504, 0.137, 10.332], [4.121, 3.841, 10.031], [2.562, 7.5, 10.649], [6.418, 3.913, 6.962], [10.377, 4.962, 6.429], [2.784, 7.264, 5.537], [4.143, 7.111, 10.374], [2.303, 9.026, 10.261], [8.719, 5.221, 10.817], [9.822, 5.576, 14.812], [0.256, 6.779, 8.76], [3.953, 1.321, 12.908], [7.664, 7.76, 11.536], [2.973, 2.084, 6.841], [9.577, 7.382, 9.705], [0.846, 8.879, 5.195], [9.934, 6.83, 12.44], [8.918, 4.305, 6.184], [6.204, 3.134, 11.946], [3.512, 0.252, 23.741], [10.132, 7.25, 22.278], [5.998, 2.001, 21.977], [8.456, 5.512, 19.674], [5.996, 5.5, 21.985], [5.274, 7.217, 16.424], [5.175, 5.189, 15.099], [9.866, 3.71, 20.087], [1.881, 9.052, 18.172], [1.788, 2.012, 17.923], [0.747, 8.999, 21.985], [0.609, 10.014, 16.093], [0.745, 5.501, 21.991], [0.634, 7.217, 18.368], [7.047, 2.103, 17.967], [2.219, 2.001, 23.369], [5.886, 0.194, 18.277], [8.761, 3.749, 23.746], [8.722, 2.006, 21.782], [4.502, 9.061, 18.2], [9.873, 0.28, 20.081], [3.475, 2.008, 21.785], [7.337, 0.276, 19.77], [10.132, 3.75, 22.274], [3.185, 1.984, 19.605], [4.621, 7.216, 20.081], [0.541, 3.774, 18.393], [8.466, 1.97, 19.644], [5.997, 9.0, 21.982], [9.827, 8.969, 18.222], [7.344, 3.711, 19.987], [3.473, 8.998, 21.789], [3.51, 3.75, 23.744], [8.719, 5.499, 21.789], [2.218, 5.499, 23.374], [3.192, 9.032, 19.707], [7.343, 7.213, 19.917], [8.452, 8.969, 19.656], [2.218, 8.999, 23.373], [0.592, 0.183, 18.315], [8.761, 0.253, 23.736], [8.759, 7.25, 23.748], [7.467, 8.999, 23.37], [9.867, 7.24, 20.138], [10.135, 0.251, 22.269], [6.32, 3.749, 23.795], [3.47, 5.499, 21.788], [7.469, 2.001, 23.366], [3.51, 7.249, 23.742], [4.885, 0.251, 22.271], [6.322, 0.252, 23.795], [1.07, 3.749, 23.801], [3.161, 5.459, 19.635], [7.467, 5.499, 23.372], [4.501, 5.293, 18.156], [5.856, 3.749, 18.612], [1.072, 0.251, 23.796], [1.069, 7.252, 23.805], [6.319, 7.251, 23.798], [9.744, 1.958, 18.051], [4.627, 0.32, 20.05], [2.046, 0.307, 19.852], [4.881, 3.75, 22.27], [8.721, 8.996, 21.787], [4.603, 3.703, 20.185], [2.099, 7.218, 19.837], [0.747, 2.002, 21.982], [4.882, 7.248, 22.272], [4.499, 2.151, 18.026], [5.866, 7.211, 18.435], [7.005, 5.433, 18.134], [2.063, 3.702, 19.851], [2.937, 3.312, 16.071], [0.305, 8.715, 15.76], [8.474, 2.576, 15.988], [9.806, 5.527, 18.201], [5.724, 10.394, 16.188], [4.762, 6.495, 15.478], [5.497, 4.063, 10.764], [0.869, 7.615, 16.355], [7.002, 8.928, 18.156], [1.804, 5.41, 18.032], [1.637, 4.928, 14.691], [1.604, 4.14, 12.514], [3.28, 9.155, 16.113], [0.21, 3.837, 16.22], [5.176, 4.764, 13.791], [3.759, 7.106, 14.668], [0.441, 4.844, 15.299], [9.994, 8.377, 14.636]]}, "structure_after_r2SCAN": {"cell_angstrom": [10.5, 10.5, 29.0], "elements": "Si Si O O Si O O Si O Si Si Si O O O O Si Si O O O O Si O O O O O Si O Si O O O O O Si O Si O Si O O O O O O O O O Si O Si Si Si Si O Si O O O O O Si Si O O O O O O Si O Hf O Hf O O O O O O O O O Hf O Hf Hf O O O O O O Hf Hf O Hf Hf O O O O O O Hf Hf O Hf Hf Hf O O Hf O Hf O O Hf O Hf O O Hf Hf O Hf O O O O O O Hf O O O O Hf O Hf O O Sr B Sr O O B O O O O O Sr Sr O B O B O", "tags": "011000010001101000101101010110100101011010111000000101110001111011010101222121111121211212211212111121122221112122212222222212112221112211221111111111111111111111", "positions_angstrom": [[4.136, 7.156, 6.394], [6.055, -0.382, 14.608], [7.747, 2.659, 11.244], [8.192, 3.64, 8.712], [0.783, 10.255, 6.046], [3.46, 0.611, 9.078], [5.888, 6.121, 8.613], [3.891, 6.396, 13.027], [10.328, 5.417, 7.991], [1.398, 2.364, 6.54], [1.23, 7.497, 5.965], [6.872, 7.509, 13.008], [6.809, 8.901, 13.767], [1.045, 3.868, 6.116], [2.64, 3.25, 10.431], [9.166, 0.664, 8.911], [3.33, 0.616, 7.471], [4.938, 7.411, 9.009], [5.357, 6.99, 12.732], [4.761, 0.127, 6.931], [6.065, 3.559, 13.13], [7.767, 6.437, 13.832], [5.347, 4.935, 7.591], [3.021, 0.546, 11.771], [4.253, 4.158, 8.5], [3.629, 2.2, 13.678], [7.31, 9.97, 7.147], [1.491, 6.539, 9.854], [8.931, 6.672, 11.115], [4.71, 5.647, 6.275], [8.639, 3.593, 10.26], [0.608, 2.029, 7.921], [0.932, 1.259, 5.411], [1.012, 0.667, 10.157], [3.703, 7.352, 7.953], [4.026, 4.781, 12.718], [5.804, 9.42, 7.215], [5.491, 1.262, 11.908], [9.408, 6.48, 13.99], [8.168, 1.87, 6.766], [10.472, 1.548, 9.326], [9.794, 10.191, 6.642], [6.891, 0.948, 14.433], [4.549, -0.343, 13.787], [2.616, 7.038, 12.251], [0.265, 6.257, 5.522], [1.03, 7.616, 7.595], [5.348, 8.243, 6.147], [2.071, 10.156, 7.064], [5.714, 8.797, 8.719], [7.937, 3.423, 7.139], [10.09, 2.822, 10.274], [8.584, 0.428, 7.389], [2.509, 0.081, 10.331], [4.039, 3.597, 9.946], [2.573, 7.425, 10.675], [6.418, 3.913, 6.962], [10.377, 4.962, 6.429], [2.784, 7.264, 5.537], [4.16, 7.113, 10.363], [2.348, 8.976, 10.313], [8.655, 5.094, 10.787], [9.814, 5.048, 14.617], [0.256, 6.779, 8.76], [4.194, 0.935, 12.883], [7.59, 7.509, 11.497], [2.973, 2.084, 6.841], [9.549, 7.304, 9.703], [0.846, 8.879, 5.195], [9.928, 6.635, 12.388], [8.918, 4.305, 6.184], [6.238, 2.669, 11.807], [3.459, -0.449, 23.606], [10.078, 6.548, 22.142], [5.945, 1.299, 21.842], [8.39, 4.836, 19.554], [5.942, 4.798, 21.85], [5.276, 6.516, 16.301], [4.94, 4.538, 14.939], [9.811, 3.019, 19.948], [1.834, 8.376, 18.072], [1.759, 1.358, 17.797], [0.693, 8.297, 21.85], [0.602, 9.434, 16.023], [0.691, 4.799, 21.856], [0.581, 6.537, 18.239], [7.022, 1.416, 17.844], [2.166, 1.299, 23.234], [5.816, -0.453, 18.212], [8.707, 3.047, 23.611], [8.668, 1.304, 21.647], [4.47, 8.36, 18.088], [9.816, -0.411, 19.938], [3.421, 1.306, 21.65], [7.277, -0.396, 19.666], [10.078, 3.049, 22.139], [3.124, 1.301, 19.5], [4.574, 6.461, 19.894], [0.474, 3.091, 18.269], [8.42, 1.289, 19.535], [5.943, 8.298, 21.847], [9.789, 8.297, 18.065], [7.295, 3.022, 19.872], [3.419, 8.297, 21.654], [3.456, 3.048, 23.609], [8.665, 4.798, 21.654], [2.164, 4.797, 23.239], [3.143, 8.328, 19.588], [7.303, 6.563, 19.785], [8.428, 8.306, 19.521], [2.164, 8.297, 23.238], [0.562, -0.469, 18.211], [8.707, -0.449, 23.601], [8.706, 6.548, 23.612], [7.413, 8.297, 23.235], [9.821, 6.567, 19.985], [10.081, -0.451, 22.134], [6.266, 3.047, 23.66], [3.416, 4.798, 21.652], [7.415, 1.299, 23.231], [3.456, 6.548, 23.607], [4.831, -0.451, 22.136], [6.268, -0.45, 23.66], [1.016, 3.047, 23.666], [3.127, 4.753, 19.481], [7.413, 4.797, 23.237], [4.349, 4.398, 17.894], [5.816, 3.039, 18.498], [1.018, -0.45, 23.66], [1.016, 6.55, 23.67], [6.265, 6.549, 23.663], [9.713, 1.289, 17.93], [4.563, -0.393, 19.934], [1.996, -0.372, 19.735], [4.828, 3.048, 22.135], [8.667, 8.295, 21.652], [4.545, 3.028, 20.05], [2.048, 6.506, 19.682], [0.693, 1.3, 21.847], [4.828, 6.546, 22.136], [4.482, 1.4, 17.954], [5.868, 6.602, 18.304], [6.902, 4.763, 18.048], [1.996, 3.032, 19.711], [3.043, 3.018, 16.2], [0.247, 8.14, 15.717], [8.466, 1.869, 15.918], [9.738, 4.846, 18.075], [5.57, 9.785, 16.099], [4.665, 5.857, 15.374], [5.465, 3.462, 10.578], [0.856, 7.015, 16.209], [6.982, 8.284, 18.006], [1.745, 4.722, 17.853], [1.585, 4.288, 14.544], [1.676, 3.135, 12.59], [3.192, 8.562, 16.055], [0.085, 3.236, 16.035], [4.95, 4.178, 13.611], [3.661, 6.538, 14.616], [0.372, 4.239, 15.135], [9.809, 7.873, 14.692]]}, "run_times": ["melt and quench of 2 cells with the learned potential PET-MAD, 64 runs (162 atoms): 2,868 to 6,389 s each on 4 vCPUs (AMD EPYC).", "r²SCAN relaxation, 128 runs (162 atoms): 114 to 1,656 s each on 16 vCPUs (AMD EPYC, Intel Xeon).", "HSE06 single point, 4 runs (162 atoms): 556 to 766 s each on 16 vCPUs (AMD EPYC, Intel Xeon)."]}